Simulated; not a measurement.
{"formula": "NdY3S6", "space_group": "P2_1/m", "property": "electric field gradients and quadrupole couplings", "method": {"name": "r²SCAN", "program": "our DFT code", "known_error": "In our tests on 74 crystals, 83 quadrupole couplings of various elements lay typically 10% from the measured ones, and within 25% four times in five, though small ones can be far off."}, "notes": ["The gradients are for atoms at rest. Vzz is the tensor's principal value of largest size. A coupling is the size of eQVzz/h, for the isotope's tabulated quadrupole moment Q (Stone, IAEA, INDC(NDS)-0833, 2021). A site's number counts its element's sites in the structure's order.", "Any hyperfine field from the 4f moments of Nd is left out.", "The remaining notes are on the crystal's structure and ground state.", "Nd is calculated as trivalent, with its 4f electrons held in the core, so their moment and levels are left out. Its PAW file is pslibrary's, regenerated with an added f projector that was set by agreement with VASP.", "The gap in r²SCAN is typically 20 to 30% too narrow, by our tests."], "caution": "Some of these results are doubtful; see the notes after them.", "values": {"sites": {"Nd": {"Vzz_1e21_V_per_m2": null}, "Y1": {"Vzz_1e21_V_per_m2": 2.7, "asymmetry": 0.48}, "Y2": {"Vzz_1e21_V_per_m2": 3.02, "asymmetry": 0.93}, "Y3": {"Vzz_1e21_V_per_m2": -3.86, "asymmetry": 0.07}, "S1": {"Vzz_1e21_V_per_m2": -2.98, "asymmetry": 0.08, "Vzz_axis": "towards a neighbouring Nd", "isotope": "33S", "quadrupole_coupling_size_MHz": 4.99, "highest_NQR_line_MHz": 2.5}, "S2": {"Vzz_1e21_V_per_m2": 0.72, "asymmetry": 0.68, "Vzz_axis": "at 54° to its shortest bond (to Y)", "isotope": "33S", "quadrupole_coupling_size_MHz": 1.2, "highest_NQR_line_MHz": 0.646}, "S3": {"Vzz_1e21_V_per_m2": 1.05, "asymmetry": 0.05, "Vzz_axis": "at 81° to its shortest bond (to Y)", "isotope": "33S", "quadrupole_coupling_size_MHz": 1.76, "highest_NQR_line_MHz": 0.882}, "S4": {"Vzz_1e21_V_per_m2": -2.48, "asymmetry": 0.33, "Vzz_axis": "along c (towards a neighbouring Y)", "isotope": "33S", "quadrupole_coupling_size_MHz": 4.16, "highest_NQR_line_MHz": 2.12}, "S5": {"Vzz_1e21_V_per_m2": -1.64, "asymmetry": 0.91, "Vzz_axis": "along b", "isotope": "33S", "quadrupole_coupling_size_MHz": 2.76, "highest_NQR_line_MHz": 1.56}, "S6": {"Vzz_1e21_V_per_m2": -3.56, "asymmetry": 0.09, "Vzz_axis": "towards a neighbouring Y", "isotope": "33S", "quadrupole_coupling_size_MHz": 5.98, "highest_NQR_line_MHz": 2.99}}}, "structure": {"cell": {"a": 11.082, "b": 3.991, "c": 11.357, "beta": 108.71}, "sites": [["Nd", "2e", 0.0484, 0.25, 0.194], ["Y", "2e", 0.1615, 0.25, 0.5862], ["Y", "2e", 0.4394, 0.25, 0.3323], ["Y", "2e", 0.6809, 0.25, 0.0024], ["S", "2e", 0.1164, 0.25, 0.9628], ["S", "2e", 0.3957, 0.25, 0.5596], ["S", "2e", 0.4773, 0.25, 0.1116], ["S", "2e", 0.7371, 0.25, 0.7731], ["S", "2e", 0.8048, 0.25, 0.2513], ["S", "2e", 0.9181, 0.25, 0.5947]], "relaxed_in": "r²SCAN", "starting_structure": "a calculated one from the Materials Project"}, "ground_state": {"method": "r²SCAN", "program": "our DFT code", "energy_above_hull_meV_per_atom": 0, "magnetic_order_without_4f_moments": "none"}, "notes_on_the_results": {"notes": ["In 10²¹ V/m², Vzz comes out as −3.08 (asymmetry 0.72) at Nd. That isn't given as a value, since the 4f electrons are frozen as a round shell, which leaves out their own gradient.", "By Löwdin's projections, S1's p orbital along the axis of Vzz holds 1.64 electrons, and the two across it 1.59 each on average; S4's p orbital along the axis of Vzz holds 1.65 electrons, and the two across it 1.59 each on average; S6's p orbital along the axis of Vzz holds 1.65 electrons, and the two across it 1.59 each on average. These counts move charge from anions to cations, so they compare only between sites with like neighbours, and to about 0.03 electron. In our tests an imbalance of under 0.2 electron followed the gradient poorly.", "Where the asymmetry is near 1, Vzz's sign and axis say little."]}, "run_times": {"this_property": ["Our DFT code, r²SCAN single point with electric field gradients (20 atoms, 84 k-points): 14 s on 16 vCPUs (AMD EPYC).", "Our DFT code, r²SCAN single point (20 atoms, 84 k-points): 15 s on 16 vCPUs (AMD EPYC).", "Together these used 7.7 vCPU-minutes."]}}